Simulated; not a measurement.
{"material": "A free film of brookite (Pbca) TiO2 with (111) faces, 4 layers of cations thick, at its crystal's own lattice, with 4 × (H2O taken up) on each face of the cell", "series": ["A free film of brookite (Pbca) TiO2 with (111) faces, 4 layers of cations thick, at its crystal's own lattice, with both faces ended alike. What changes is the ending.", "A free film of brookite (Pbca) TiO2 with (111) faces, 4 layers of cations thick, at its crystal's own lattice, with n × (H2O taken up) on each face of the cell. What changes is the number n."], "method": "Plane-wave PAW DFT in VASP 6.6.1, with static nuclei and a 600 eV cutoff, on a neutral periodic film of Ti32O72H16 with 14 Å of vacuum and a dipole correction. It was cut from the crystal's r²SCAN+rVV10 structure (indexed on a cell of 9.167, 5.441 and 5.123 Å at 90.0°, 90.0° and 90.0°), with a face of 7.474 × 10.501 Å at 109.5°. Energies are on a 2×1 k-mesh that is shifted off Γ. Levels are on a 2×2 one with Γ, which can miss a band's edge, and so are HSE06's energies, as differences from r²SCAN+rVV10's. One-shot HSE06 is HSE06's energy and levels on r²SCAN+rVV10's orbitals, without self-consistency. There is no vibrational energy, substrate or electrode. The learned potential PET-MAD, with an electrostatic term of ours, relaxed 2916 arrangements of a face on 4 cuts of the crystal, with the inside held, and then 96 whole films. It also relaxed 1 start made from the forms that like films take at another thickness or strain, in a smaller cell or in a like compound. With steps from PET-MAD, r²SCAN+rVV10 relaxed 8 structures, and this is the lowest that keeps the phase. The others ended +0.07, +0.24, +0.30, +0.30, +0.32, +0.40 and +0.44 eV from it. No larger cell was searched, and no other phase unless this film or a like one fell into it. Every atom was free, with no symmetry. The other functionals' values are single points on that structure and on its crystal's. By our own marks, a film keeps its phase if at most a twentieth of its middle layers' bonds break, as few are new, and as vectors they lie within 0.35 Å of the crystal's on average. A bond that moves by over 1.2 Å counts as broken.", "known_errors": ["r²SCAN+rVV10's adsorption energies of water, with no vibrations, against 10 heats measured on oxides' powders: 39% off on average (our mark is 25%), and 10 are too large in size; the changes between them are 59% off (mark 50%), and 26 of 33 go the right way. This missed our marks.", "r²SCAN+rVV10's adsorption energies of water and ammonia, with no vibrations, against 6 from thermal desorption off single faces of TiO2 and MgO: 24% off on average (our mark is 25%), and 5 are too large in size; the changes between them are 40% off (mark 50%), and 6 of 6 go the right way. This met our marks.", "r²SCAN+rVV10's surface energies with water, against 7 measured on powders: 62% off on average (our mark is 25%), and 0 are too large in size; the changes between them are 92% off (mark 50%), and 13 of 17 go the right way. This missed our marks.", "The crystals' ionisation energies in HSE06, one-shot or self-consistent, against 9 from photoemission on oxides and GaN: 7% off on average (our mark is 10%), and 3 are too large in size; the changes between them are 71% off (mark 50%), and 24 of 27 go the right way. This missed our marks.", "A search with twice the effort, from another seed, found a lower form, by over 0.02 J/m², in 3 of 34 films with an ending or moved ions that keep their phase. The largest gain was 0.09 J/m², or 8% of their mean surface energy.", "The records give the forms so found, but a film with no such start may have missed as much.", "With hydrogen on the faces, the levels depend on which of several nearly tied arrangements is lowest. In 33 of our first 94 watered films with several forms, those within 0.1 eV of each other differed by over 0.5 eV in the vacuum's step, and by up to 1.9 eV, or 30% of an ionisation energy.", "In PBEsol, Quantum ESPRESSO's energies for each area differ from VASP's by 1.1% on average, in 82 of our bare films.", "On average over the 83 of our bare TiO2 films that had both, one-shot HSE06 differs from self-consistent HSE06 by 1.2% in the energy for each area, -0.04 eV (-0.4%) in the ionisation energy and +0.40 eV (+10.1%) in the gap.", "All these functionals put the anatase, brookite and α-PbO₂-type crystals under rutile, but calorimetry has the first two 27 and 7 meV per cation over it (Ranade et al., 2002), so comparisons of TiO2's phases are biased against rutile."], "thickness_at_the_crystal's_density_nm": 1.38, "r²SCAN+rVV10_phase": "Of the 126 bonds that its middle has as cut, it has broken 0, and it has made 0 new. As vectors they lie 0.05 Å from the crystal's. The coordination there is 5.8. So it keeps its phase.", "energies": {"about": "The film's energy over that of its crystal and the gases, for the area of its two faces, so it's their mean. The cell takes up 8 H2O, as free molecules at 0 K.", "surface_energy_J_per_m2": {"r²SCAN+rVV10": 0.036, "r²SCAN": -0.049, "PBEsol": -0.105, "LDA": -0.213, "one-shot HSE06": -0.026}, "the_compound's_usual_phase": "rutile (P4₂/mnm)", "the_film's_energy_over_that_phase's_crystal_and_the_gases_meV_per_cation": {"r²SCAN+rVV10": -5.4, "r²SCAN": -42.9, "PBEsol": -72.3, "LDA": -93.1, "one-shot HSE06": -50.2}, "its_own_crystal's_part_of_that_meV_per_cation": {"r²SCAN+rVV10": -15.8, "r²SCAN": -28.7, "PBEsol": -41.9, "LDA": -31.7, "one-shot HSE06": -42.7}, "coverage": "5.41 × (H2O taken up) per nm²", "energy_of_the_change_from_the_bare_film_eV": {"for": "each (H2O taken up)", "r²SCAN+rVV10": -1.362, "r²SCAN": -1.208, "PBEsol": -1.15, "LDA": -1.535, "one-shot HSE06": -1.03, "methods_agree_on_the_sign": "yes"}}, "r²SCAN+rVV10_stress": {"about": "The film's stress beyond its crystal's, as the mean of its two faces. It's positive where a face would shrink, and x is along the cell's first axis."}, "levels_eV": {"the_top's_vacuum_over_the_bottom's": {"r²SCAN+rVV10": 0.07, "r²SCAN": 0.07, "PBEsol": 0.07, "LDA": 0.07}, "about_the_edges": "Against the vacuum beside each face. The film's own edges are its last filled and first empty levels, wherever in the film they lie. The crystal's edges are those of the bulk, placed by the mean potential at the middle layers' cations, so they leave out surface states and confinement.", "the_film's_own_edges": {"r²SCAN+rVV10": {"top": {"ionisation_energy": 6.99, "electron_affinity": 4.13}, "bottom": {"ionisation_energy": 6.92, "electron_affinity": 4.07}, "gap": 2.85}, "one-shot HSE06": {"top": {"ionisation_energy": 7.68, "electron_affinity": 3.3}, "bottom": {"ionisation_energy": 7.61, "electron_affinity": 3.24}, "gap": 4.38}}, "the_crystal's_edges": {"r²SCAN+rVV10": {"top": {"ionisation_energy": 6.96, "electron_affinity": 4.23}, "bottom": {"ionisation_energy": 6.89, "electron_affinity": 4.16}, "gap": 2.73}, "one-shot HSE06": {"top": {"ionisation_energy": 7.64, "electron_affinity": 3.41}, "bottom": {"ionisation_energy": 7.57, "electron_affinity": 3.34}, "gap": 4.23}}, "change_in_the_crystal's_ionisation_energy_from_the_bare_film_as_the_faces'_mean": {"r²SCAN+rVV10": -0.65, "one-shot HSE06": -0.64, "methods_agree_on_the_sign": "yes"}}, "r²SCAN+rVV10_structure": {"about": "Coordinations are Hoppe's effective ones, with their weighted bond lengths. An anion's charge is Bader's, with its hydrogens'. A face's anions are those down to 1.2 Å under its outer layer of cations. As cut, each layer has cations at more than one height, and the spacings are between the layers' mean heights, not between single planes.", "space_group_within_0.05_A": "P1", "its_cut_leaves_two_like_faces": true, "the_crystal": {"coordination": 5.8, "bond_A": 1.943, "bader_charge_e": 2.35, "anions": ["16 O on 3 cations at 1.96 Å, -1.18 e"]}, "layers_of_cations_from_the_top": {"coordination": [5.4, 5.8, 5.8, 5.4], "bond_A": [1.929, 1.944, 1.945, 1.931], "bader_charge_e": [2.33, 2.35, 2.35, 2.34]}, "spacings_between_them_A": [3.465, 3.459, 3.448], "their_changes_from_the_crystal's_percent": [0.3, 0.1, -0.2], "each_face's_anions_and_any_foreign_ones_inside": {"top": ["3 O on 2 cations at 1.83 Å, -1.07 e", "10 O on 3 cations at 1.96 Å, -1.18 e", "2 OH on 1 cation at 1.92 Å, -0.63 e", "2 OH on 2 cations at 2.04 Å, -0.62 e", "2 OH2 on 1 cation at 2.21 Å, +0.03 e"], "bottom": ["3 O on 2 cations at 1.83 Å, -1.09 e", "10 O on 3 cations at 1.96 Å, -1.18 e", "2 OH on 1 cation at 1.90 Å, -0.61 e", "2 OH on 2 cations at 2.05 Å, -0.62 e", "2 OH2 on 1 cation at 2.19 Å, +0.03 e"]}, "cell_A": [[7.474, 0.0, 0.0], [-3.512, 9.897, 0.0], [0.0, 0.0, 31.4]], "fractional_positions": {"H": "0.7329 0.6298 0.7763; 0.5155 0.2197 0.7428; 0.8099 0.8470 0.7395; 0.3295 0.1013 0.7370; 0.0244 0.9312 0.7315; 0.3866 0.6775 0.7257; 0.2294 0.8360 0.7139; 0.5010 0.9318 0.6983; 0.5016 0.9959 0.2847; 0.8756 0.6132 0.2798; 0.3639 0.1683 0.2738; 0.7410 0.9197 0.2690; 0.4313 0.7489 0.2646; 0.2410 0.6338 0.2608; 0.9559 0.0014 0.2594; 0.0381 0.2246 0.2237", "O": "0.6948 0.6515 0.7487; 0.3800 0.1998 0.7397; 0.8968 0.9394 0.7354; 0.9223 0.4903 0.7279; 0.2348 0.9299 0.7103; 0.2956 0.6850 0.7047; 0.2470 0.4100 0.7038; 0.7674 0.1648 0.7032; 0.5892 0.8938 0.6849; 0.6029 0.3788 0.6826; 0.1087 0.1289 0.6767; 0.6172 0.6513 0.6666; 0.9403 0.6317 0.6637; 0.4390 0.1393 0.6575; 0.9364 0.8922 0.6493; 0.9573 0.3765 0.6447; 0.2510 0.5789 0.6308; 0.2995 0.8541 0.6279; 0.7729 0.1001 0.6274; 0.3281 0.3439 0.6203; 0.6162 0.7822 0.6001; 0.6489 0.2731 0.5925; 0.1888 0.0341 0.5923; 0.6967 0.5486 0.5908; 0.9876 0.7524 0.5760; 0.0177 0.2431 0.5686; 0.5108 0.9907 0.5605; 0.0168 0.5070 0.5580; 0.3352 0.4811 0.5534; 0.8446 0.9978 0.5498; 0.3363 0.7461 0.5412; 0.3656 0.2367 0.5333; 0.6560 0.4381 0.5196; 0.1672 0.9552 0.5173; 0.7045 0.7140 0.5170; 0.7344 0.2053 0.5094; 0.0227 0.6408 0.4910; 0.0525 0.1315 0.4830; 0.5905 0.8907 0.4827; 0.1010 0.4072 0.4808; 0.3906 0.6084 0.4667; 0.4215 0.0993 0.4590; 0.9129 0.8480 0.4500; 0.4206 0.3630 0.4467; 0.7397 0.3386 0.4422; 0.2466 0.8554 0.4396; 0.7391 0.6027 0.4313; 0.7702 0.0941 0.4244; 0.0598 0.2977 0.4094; 0.1062 0.5705 0.4078; 0.5678 0.8115 0.4076; 0.1424 0.0654 0.4002; 0.4286 0.5022 0.3801; 0.9903 0.7441 0.3725; 0.4616 0.9931 0.3722; 0.5067 0.2672 0.3687; 0.8006 0.4691 0.3551; 0.8232 0.9544 0.3516; 0.3162 0.7072 0.3426; 0.8160 0.2142 0.3363; 0.1404 0.1988 0.3341; 0.6497 0.7187 0.3240; 0.1651 0.9538 0.3187; 0.1545 0.4690 0.3179; 0.5184 0.4412 0.2959; 0.4563 0.1605 0.2944; 0.9836 0.6755 0.2944; 0.5379 0.9156 0.2888; 0.8354 0.3586 0.2725; 0.8689 0.9100 0.2649; 0.3765 0.6500 0.2613; 0.0720 0.2011 0.2515", "Ti": "0.7420 0.5534 0.7022; 0.1005 0.5114 0.6873; 0.8411 0.0329 0.6780; 0.3268 0.2865 0.6772; 0.7039 0.2425 0.6558; 0.2175 0.9898 0.6520; 0.4415 0.7357 0.6457; 0.8265 0.7219 0.6256; 0.1247 0.4198 0.5958; 0.5134 0.3905 0.5741; 0.7321 0.1391 0.5667; 0.2376 0.8769 0.5644; 0.1160 0.1126 0.5454; 0.6237 0.8522 0.5425; 0.8396 0.5994 0.5366; 0.2271 0.5707 0.5154; 0.5306 0.2738 0.4852; 0.9155 0.2469 0.4638; 0.1361 0.9958 0.4569; 0.6404 0.7319 0.4540; 0.5208 0.9682 0.4352; 0.0226 0.7086 0.4345; 0.2493 0.4536 0.4269; 0.6293 0.4217 0.4031; 0.9338 0.1308 0.3749; 0.3111 0.1022 0.3530; 0.0575 0.5994 0.3489; 0.5400 0.8561 0.3466; 0.9369 0.8356 0.3240; 0.4367 0.5649 0.3228; 0.6523 0.3315 0.3126; 0.0175 0.2955 0.2981"}}, "run_times": ["a crystal's r²SCAN+rVV10 relaxation in VASP, with steps from PET-MAD (24 atoms): 976 s on 16 vCPUs (Intel Xeon).", "a search of the faces with the learned potential PET-MAD, 9 runs (96 to 120 atoms): 672 to 3,429 s each on 16 vCPUs (AMD EPYC, Intel Xeon).", "a film's r²SCAN+rVV10 relaxation in VASP, with steps from PET-MAD, 11 runs (96 to 120 atoms): 1,567 to 3,212 s each on 32 vCPUs (AMD EPYC, Intel Xeon).", "relaxations with the learned potential PET-MAD, 4 runs (96 to 120 atoms): 28 to 94 s each on 8 vCPUs (AMD EPYC, Intel Xeon).", "a film's single points in VASP, in r²SCAN+rVV10, r²SCAN, PBEsol and the LDA, with Bader's charges by critic2, 2 runs (96 to 120 atoms): 4,672 to 5,743 s each on 32 vCPUs (AMD EPYC, Intel Xeon).", "a film's one-shot HSE06 single point in VASP, after one in r²SCAN+rVV10, 2 runs (96 to 120 atoms): 3,338 to 4,574 s each on 32 vCPUs (AMD EPYC, Intel Xeon).", "a crystal's single points in VASP, in r²SCAN+rVV10, r²SCAN, PBEsol and the LDA, with Bader's charges by critic2, 2 runs (24 atoms): 380 to 640 s each on 16 vCPUs (AMD EPYC, Intel Xeon).", "a crystal's one-shot HSE06 single point in VASP, after one in r²SCAN+rVV10, 2 runs (24 atoms): 318 to 846 s each on 16 vCPUs (AMD EPYC).", "a crystal's r²SCAN+rVV10 relaxation in VASP, with steps from PET-MAD (6 atoms): 218 s on 8 vCPUs (AMD EPYC).", "a crystal's single points in VASP, in r²SCAN+rVV10, r²SCAN, PBEsol and the LDA, with Bader's charges by critic2 (6 atoms): 170 s on 8 vCPUs (AMD EPYC).", "a crystal's one-shot HSE06 single point in VASP, after one in r²SCAN+rVV10 (6 atoms): 351 s on 8 vCPUs (AMD EPYC).", "a molecule's r²SCAN+rVV10 relaxation in VASP, and its single points in the other functionals (3 atoms): 457 s on 16 vCPUs (AMD EPYC)."]}